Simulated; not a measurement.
{"formula": "Zn2MoO4(TeO3)", "space_group": "P2_1", "property": "quasiparticle band gap", "method": {"name": "G₀W₀ from r²SCAN, without phonons or spin–orbit coupling, but for the values that name the coupling", "program": "dft", "known_error": "In our tests on 47 oxides of early transition metals, G₀W₀ from r²SCAN was nearly always too wide: by 0.3 eV on average against ten band gaps, and by 1.2 against 37 edges of absorption. With Ti, V or Cr that is probably partly because our basis is incomplete."}, "notes": ["For the gap with spin–orbit coupling, each band edge is moved as the coupling moves it in r²SCAN.", "Excitons absorb light below this gap: by some tens of meV in a covalent semiconductor, by up to several tenths of an eV in an oxide, and by 1 to 4 eV where molecular ions or separate groups, such as NO₂⁻ or VO₄³⁻, hold them.", "The DFT code gives the quasiparticle levels, and our own scripts extrapolate them in plane waves and k-points and interpolate them onto a denser mesh of k-points.", "Coordinates of k are in the reciprocal axes of the conventional cell."], "caution": "Some of these results are doubtful; see the notes after them.", "structure": {"cell": {"a": 5.163, "b": 8.43, "c": 7.267, "beta": 99.53}, "sites": [["Zn", "2a", 0.0233, 0, 0.2616], ["Zn", "2a", 0.4476, 0.176, 0.9859], ["Mo", "2a", 0.4227, 0.67, 0.4832], ["Te", "2a", 0.0141, 0.8886, 0.8574], ["O", "2a", 0.1882, 0.346, 0.954], ["O", "2a", 0.2057, 0.6972, 0.8689], ["O", "2a", 0.2212, 0.5204, 0.5522], ["O", "2a", 0.2454, 0.8484, 0.4473], ["O", "2a", 0.2522, 0.9891, 0.0487], ["O", "2a", 0.2872, 0.1935, 0.3453], ["O", "2a", 0.4966, 0.1096, 0.7337]], "relaxed_in": "r²SCAN", "starting_structure": "a measured one from the Crystallography Open Database"}, "values": {"band_gap_eV": 5.78, "gap_type": "direct, or nearly so", "valence_top_at": "Γ", "conduction_bottom_at": "Γ", "least_direct_gap_eV": 5.78, "numerical_error_eV": 0.06, "quasiparticle_weight_at_valence_top": 0.77, "quasiparticle_weight_at_conduction_bottom": 0.79, "gap_between_the_same_states_in_r²SCAN_eV": 3.84, "gap_between_the_same_states_with_bare_exchange_eV": 13.4, "band_gap_with_spin_orbit_eV": 5.77, "least_direct_gap_with_spin_orbit_eV": 5.77}, "ground_state": {"method": "r²SCAN", "program": "dft", "energy_above_hull_meV_per_atom": 0, "band_gap_eV": 3.82, "band_gap_with_spin_orbit_eV": 3.81, "magnetic_order": "none"}, "notes_on_the_results": {"notes": ["Other k-points, in another valley or along a flat band, lie so near an edge in energy that whether the gap is direct is too close to tell. Taken at face value, the valence band is 0.05 eV lower at the zone-boundary point k = (0, 0, 0.5) than at Γ.", "On 20 k-points, with the screening and the empty bands cut off at 100 eV, G₀W₀'s gap is an unconverged 5.74 eV. Extrapolating the mesh, from 12 and 20 points, changes that by 0.00 eV. Extrapolating the basis, by runs with harder PAW files and cutoffs of up to 260 eV on a coarser mesh, and by a remainder that is fitted to higher cutoffs in small cells, changes it by +0.04 eV. The numerical error is about ±0.06 eV, mostly from the basis.", "Spin–orbit coupling changes r²SCAN's gap by under 0.02 eV."]}, "run_times": {"this_property": ["G₀W₀@r²SCAN quasiparticle energies with their ground state, 3 runs (22 atoms): from 37 s (12 k-points, 804 bands, 100 eV screening cutoff) to 74 s (2 k-points, 3,082 bands, 260 eV screening cutoff) on 16 vCPUs (AMD EPYC), summing to 2.7 min.", "G₀W₀@r²SCAN quasiparticle energies with their ground state, 3 runs (22 atoms, 2 k-points): from 36 s (804 bands, 100 eV screening cutoff) to 2.6 min (1,613 bands, 165 eV screening cutoff) on 4 vCPUs (Intel Xeon), summing to 4.5 min.", "r²SCAN single point with band energies, 2 runs (22 atoms, 36 k-points): 43 s (bands at 1 k-point) and 50 s (bands at 10 k-points) on 4 vCPUs (Intel Xeon).", "r²SCAN+SOC single point with band energies (22 atoms, 36 k-points, with a search for the band edges over many further k-points): 3.5 min on 16 vCPUs (Intel Xeon).", "Together these used 2.1 vCPU-hours."]}}